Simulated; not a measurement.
{"material": "amorphous In₁₉Te₈₁", "family": "infrared chalcogenide glasses", "design": {"base": "Te", "second": "In", "second_percent": 19, "third": null, "third_percent": 0, "fourth": null, "fourth_percent": 0}, "nominal_atomic_percent": {"In": 19.0, "Te": 81.0}, "method": "One cell of this glass, which learned potentials quenched from the melt and DFT then relaxed. One cell's values scatter about the glass's. The melts were cooled under a load, which was chosen to bring six trial glasses near their measured densities. So fast a quench leaves more disorder than a real glass has, and the composition may really crystallise or unmix. VASP then calculated the cells in r²SCAN+rVV10 at one k-point, without spin. A learned potential proposes how the ions follow a strain or a field, and directions in which it slides are pinned. That can leave one cell's modulus a fifth too high. The moduli are Voigt's averages, an upper bound. Neighbours are counted within 0.4 Å of the sum of their covalent radii but not across four-membered rings, and their means are over the atoms. The mean bond length averages each kind of bond's median. The formation energy is from the elements' crystals and molecules, with no correction. The electrons' responses are plain r²SCAN's. The spectrum is of independent electrons on a finer mesh, with the empty bands raised by HSE06's shift. Tauc's line is fitted where α is 100,000 to 400,000 per cm. The index is at 1550 nm, from that spectrum alone. The index leaves out the defects' absorption, below the Tauc gap or under 0.25 eV in r²SCAN. A nearly gapless cell's index can be a fifth from the others'.", "check_against_measurements": {"summary": "Against measurements on chalcogenide films and glasses, this method's mean error, and its root-mean-square error in a change, were: density 3% low and 4% (32 cases, and 1 with no value); Young's modulus 14% low and 20% (32 cases); index 7% high and 11% (18 cases); dielectric constant κ 4% high and 24% (8 cases, and 2 with no value); Tauc gap 22% low and 29% (27 cases). Over amorphous materials of all sorts, they were 1% high and 2% for 50 bond lengths, and 1% high and 13% for 53 coordination numbers. Between like materials the Tauc gap did no better than predicting no change. There were too few cases to judge dielectric constant κ. No formation energy or thermal conductivity was compared.", "properties": {"density": {"bar": "met", "least_change_taken_as_resolved": "10%"}, "Young's modulus": {"bar": "missed, with an error in a change of 20%, against a bar of 13% and 44% for predicting no change", "least_change_taken_as_resolved": "22%"}, "refractive index": {"bar": "missed, with an error in a change of 11%, against a bar of 3.5% and 22% for predicting no change", "least_change_taken_as_resolved": "13%"}, "mean bond length": {"bar": "missed, with an error in a change of 2.7% among films, against a bar of 2% and 22% for predicting no change", "least_change_taken_as_resolved": "4%"}, "mean coordination number": {"bar": "missed, with an error in a change of 13% (15% among films), against a bar of 10% and 69% for predicting no change", "least_change_taken_as_resolved": "17%"}}, "failed": {"Tauc gap, between like materials": "an error in a change of 29%, against a bar of 9% and 24% for predicting no change"}}, "atoms_in_the_cell": {"In": 18, "Te": 79}, "density_g_per_cm3": 5.691, "youngs_modulus_gpa": 20.453, "mean_coordination": 2.639, "mean_bond_length_angstrom": 2.855, "formation_energy_ev_per_atom": -0.08, "bulk_modulus_gpa": 17.042, "shear_modulus_gpa": 7.867, "failures": [], "structure_from_the_learned_potential": {"cubic_cell_side_angstrom": 15.06, "positions_angstrom": {"In": [[6.997, 0.426, 5.292], [7.735, 14.722, 11.449], [6.458, 11.855, 6.07], [10.875, 4.767, 4.496], [14.416, 14.671, 9.844], [7.236, 5.518, 14.914], [13.234, 1.595, 4.587], [14.235, 6.509, 1.759], [9.065, 12.052, 13.723], [3.992, 6.726, 8.59], [11.188, 0.964, 12.944], [0.174, 2.76, 12.563], [10.72, 13.742, 4.156], [0.906, 14.416, 2.346], [2.438, 5.206, 14.802], [3.531, 10.499, 4.091], [4.209, 3.323, 11.435], [9.652, 9.873, 4.175]], "Te": [[14.223, 12.585, 1.1], [14.505, 13.561, 12.394], [2.326, 4.582, 9.643], [9.091, 8.3, 6.499], [6.624, 13.603, 13.89], [3.868, 12.743, 5.681], [10.574, 11.526, 0.926], [0.855, 9.638, 4.119], [10.337, 13.577, 11.735], [3.619, 14.036, 1.824], [8.329, 6.069, 4.221], [4.819, 7.872, 1.553], [10.077, 7.854, 2.206], [14.273, 2.44, 9.919], [2.785, 2.534, 13.817], [0.487, 10.177, 6.857], [8.836, 2.531, 5.979], [6.547, 5.36, 8.53], [11.569, 2.751, 2.578], [6.127, 5.296, 12.208], [14.545, 14.102, 4.779], [13.609, 8.962, 0.444], [8.351, 2.42, 11.263], [4.023, 11.352, 1.409], [3.864, 10.738, 8.34], [9.848, 4.696, 14.617], [7.307, 11.257, 3.439], [1.563, 13.748, 8.397], [12.292, 13.441, 8.412], [1.913, 6.269, 2.27], [2.863, 12.615, 12.616], [3.686, 2.279, 7.23], [10.934, 7.395, 14.055], [1.088, 6.964, 10.675], [11.824, 11.336, 4.946], [9.805, 4.794, 8.234], [8.075, 14.033, 3.006], [12.391, 7.18, 3.818], [0.477, 5.791, 6.696], [11.606, 14.065, 1.381], [13.511, 6.809, 9.882], [1.097, 10.295, 1.062], [7.909, 13.824, 7.339], [7.395, 8.309, 0.466], [11.603, 5.781, 11.848], [8.583, 2.069, 2.247], [5.244, 4.608, 1.587], [13.796, 0.822, 14.06], [1.34, 2.115, 2.033], [11.663, 9.976, 11.746], [4.077, 6.979, 13.236], [3.658, 0.103, 11.547], [7.815, 10.962, 9.932], [2.235, 9.624, 13.582], [9.817, 10.642, 8.04], [5.536, 14.398, 9.602], [11.108, 0.63, 6.217], [2.881, 6.898, 6.01], [14.49, 9.522, 12.695], [8.781, 1.816, 14.376], [4.084, 8.887, 10.47], [12.241, 4.441, 6.941], [13.845, 8.053, 7.011], [0.352, 3.359, 4.323], [4.705, 1.75, 4.464], [8.256, 9.669, 12.359], [5.409, 11.412, 12.553], [6.095, 9.33, 7.281], [12.929, 10.853, 9.368], [0.469, 11.222, 10.484], [5.887, 2.284, 9.059], [1.165, 0.651, 6.527], [14.867, 5.439, 13.41], [6.509, 4.521, 5.799], [11.367, 2.328, 10.497], [5.412, 8.392, 4.369], [13.367, 4.229, 0.425], [5.735, 1.813, 1.551], [10.245, 7.09, 9.736]]}}, "structure_relaxed_by_dft": {"cubic_cell_side_angstrom": 15.247, "positions_angstrom": {"In": [[6.848, 0.29, 5.325], [7.884, 14.91, 11.54], [6.432, 11.844, 6.095], [11.139, 4.914, 4.48], [14.725, 15.018, 10.158], [7.358, 5.494, 14.879], [13.164, 1.682, 4.946], [14.586, 6.701, 1.862], [9.296, 12.126, 13.823], [3.935, 6.474, 8.753], [11.397, 0.912, 13.139], [0.078, 2.95, 12.873], [10.668, 13.815, 4.114], [0.678, 14.613, 2.644], [2.981, 5.125, 0.051], [3.675, 10.701, 3.905], [4.024, 3.073, 11.519], [9.753, 9.895, 4.253]], "Te": [[14.284, 12.807, 1.217], [14.736, 13.945, 12.752], [2.191, 4.596, 9.945], [9.253, 8.446, 6.671], [6.866, 13.739, 14.049], [3.809, 12.777, 5.772], [10.687, 11.569, 0.922], [1.005, 9.783, 4.044], [10.527, 13.745, 11.869], [3.405, 14.393, 2.053], [8.564, 6.175, 4.274], [5.106, 8.018, 1.366], [10.501, 7.899, 2.31], [14.383, 2.57, 10.217], [2.597, 2.569, 14.14], [0.957, 10.688, 6.71], [8.768, 2.468, 5.632], [6.575, 5.285, 8.432], [11.784, 2.779, 2.684], [6.073, 5.01, 12.291], [14.562, 14.323, 5.124], [13.987, 9.048, 0.367], [8.353, 2.437, 11.224], [4.046, 11.811, 1.338], [3.911, 10.635, 8.436], [9.945, 4.464, 14.647], [7.335, 11.254, 3.436], [1.727, 14.052, 8.79], [12.578, 13.937, 8.6], [2.069, 6.444, 2.344], [2.923, 12.432, 12.833], [3.66, 2.544, 7.295], [11.297, 7.758, 13.813], [0.587, 7.387, 10.952], [11.918, 11.484, 4.922], [9.968, 4.361, 8.258], [8.011, 14.036, 3.013], [12.75, 7.3, 4.003], [0.286, 6.391, 6.734], [11.676, 14.137, 1.373], [13.324, 6.873, 9.939], [1.098, 10.488, 1.018], [7.845, 13.878, 7.336], [7.714, 8.232, 0.279], [11.998, 5.575, 12.063], [8.752, 2.077, 2.369], [5.522, 4.617, 1.628], [13.937, 0.948, 14.382], [0.958, 2.186, 2.269], [11.838, 9.727, 11.882], [4.126, 6.775, 13.258], [4.164, 0.308, 12.0], [8.054, 11.28, 9.932], [2.35, 9.888, 13.701], [10.058, 10.838, 8.064], [5.609, 14.638, 9.782], [10.86, 0.522, 6.186], [2.866, 7.079, 6.199], [14.664, 9.702, 12.533], [9.058, 1.831, 14.664], [4.015, 8.759, 10.493], [12.433, 4.344, 6.95], [14.217, 8.876, 7.309], [0.346, 3.192, 4.751], [4.541, 1.714, 4.714], [8.424, 9.86, 12.301], [5.663, 11.59, 12.706], [6.165, 9.304, 7.3], [13.222, 11.352, 9.278], [0.49, 11.671, 10.578], [6.016, 2.325, 8.982], [1.134, 0.673, 6.705], [14.88, 5.641, 13.568], [6.511, 4.706, 5.637], [11.452, 2.377, 10.708], [5.508, 8.516, 4.16], [13.475, 4.53, 0.506], [5.979, 1.83, 1.487], [9.985, 6.428, 10.07]]}}, "run_times": ["melt and quench on a learned NEP in LAMMPS, and an anneal on PET-MAD-S 1.6, 6 runs (97 to 104 atoms): 622 to 675 s each on 4 vCPUs (AMD EPYC).", "r²SCAN+rVV10 relaxation in VASP, 6 runs (97 to 104 atoms): 970 to 3,260 s each on 16 vCPUs (AMD EPYC, Intel Xeon).", "r²SCAN response to a field in VASP, with no result, 3 runs: 94 to 174 s each on 16 vCPUs (AMD EPYC).", "r²SCAN+rVV10 elastic constants in VASP, 6 runs (97 to 104 atoms): 739 to 1,650 s each on 16 vCPUs (AMD EPYC, Intel Xeon).", "HSE06 levels in VASP, 4 runs (97 to 104 atoms): 167 to 227 s each on 16 vCPUs (AMD EPYC).", "r²SCAN optical spectrum in VASP, 4 runs (97 to 104 atoms): 360 to 815 s each on 16 vCPUs (AMD EPYC).", "r²SCAN response to a field in VASP (103 atoms): 1,722 s on 16 vCPUs (AMD EPYC).", "r²SCAN+rVV10 force constants in VASP (103 atoms): 711 s on 16 vCPUs (AMD EPYC)."]}